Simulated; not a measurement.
{"material": "amorphous Hf₀.₇B₀.₃O₁.₈₅ on monolayer WSe₂", "family": "amorphous insulators on monolayer channels", "design": {"channel": "WSe2", "host": "Hf", "guest": "B", "share": 0.3, "nitrogen": 0}, "what": "one cell of amorphous Hf₀.₇B₀.₃O₁.₈₅", "formula": "Hf28B12O74", "method": "Quenched from the melt with the learned potential PET-MAD, which also gave the vibrations, and relaxed with its cell in r²SCAN (our DFT code). The gap with vibrations is from one snapshot, so its difference from the gap at rest is noisy. A gap is at Γ. It passes over one filled level for every 20 anions, and up to as many empty ones that are spread over fewer than ten atoms. The optical permittivity is from r²SCAN in VASP.", "check_against_measurements": {"summary": "This method failed its check, against 20 barriers for holes by photoemission on MoS₂ and WS₂ of one or more layers. A change of insulator was 1.31 eV off (root mean square), where 0.5 was allowed and predicting no change gives 1.28. The values were 1.0 eV off, and the worst, one each of TiO₂ and ZnO, 2.5 eV. Three changes of channel on silica were 0.95 eV off, against 0.57. Six conduction edges by internal photoemission were from 0.4 eV too low to 1.4 eV too high. These figures are from before hydrogen was tethered to the anions in the melt. The channel's gap, which the barrier for electrons subtracts, is unchecked, as are the density, the permittivity and the bonds.", "properties": {}}, "caveats": ["By our own rule, a cell is partly crystallised if its cations' strongest Bragg peak is over half a perfect crystal's. Glassy ones have 0.15 to 0.4 of it, and some lie between.", "The hybrid's gaps of these glasses can miss those of real films by about 2 eV either way. Silica's is 9.9 eV against a measured 8.9 (Afanas'ev and Stesmans, 2000)."], "quench_ps": 14.1, "partly_crystallised": false, "density_g_cm3": 7.13, "optical_permittivity_zz": 3.531, "gap_ev": {"r2scan": 4.697, "hse06": 5.834, "dielectric_dependent_pbe0": 6.927, "dielectric_dependent_pbe0_with_vibrations": 6.512}, "cations": {"B": {"anions_around": 3.083, "median_bond_angstrom": 1.386}, "Hf": {"anions_around": 6.321, "median_bond_angstrom": 2.119}}, "largest_force_left_ev_angstrom": 0.047, "structure_from_learned_potential": {"lattice_angstrom": [[11.38, 0.0, 0.0], [0.0, 11.38, 0.0], [0.0, 0.0, 11.38]], "sites_fractional": [["O", 0.3139, 0.5505, 0.3148], ["O", 0.3039, 0.0929, 0.474], ["O", 0.1163, 0.7247, 0.5793], ["O", 0.7593, 0.3803, 0.6443], ["Hf", 0.0759, 0.7062, 0.9842], ["Hf", 0.7844, 0.4759, 0.4107], ["B", 0.281, 0.204, 0.5221], ["Hf", 0.772, 0.4933, 0.1206], ["O", 0.899, 0.3387, 0.4493], ["O", 0.4141, 0.4961, 0.5637], ["O", 0.2945, 0.7397, 0.7238], ["Hf", 0.8332, 0.9946, 0.6901], ["O", 0.9611, 0.0799, 0.3203], ["O", 0.1316, 0.865, 0.9166], ["O", 0.4861, 0.4195, 0.3086], ["Hf", 0.6021, 0.9725, 0.858], ["B", 0.4049, 0.7573, 0.7684], ["O", 0.9615, 0.2784, 0.2306], ["O", 0.8939, 0.4008, 0.0327], ["B", 0.0598, 0.0668, 0.2372], ["O", 0.15, 0.5084, 0.5063], ["Hf", 0.8569, 0.9241, 0.3545], ["O", 0.4451, 0.8668, 0.796], ["Hf", 0.5539, 0.3055, 0.1909], ["O", 0.9065, 0.6432, 0.9052], ["O", 0.7476, 0.3629, 0.8555], ["Hf", 0.0463, 0.4042, 0.132], ["O", 0.2513, 0.1995, 0.8794], ["O", 0.2597, 0.9806, 0.7816], ["O", 0.4064, 0.0001, 0.6281], ["O", 0.6259, 0.5029, 0.4744], ["O", 0.2256, 0.3771, 0.1591], ["O", 0.802, 0.9386, 0.8584], ["Hf", 0.2591, 0.5912, 0.6158], ["O", 0.4906, 0.3439, 0.775], ["O", 0.2906, 0.4266, 0.9434], ["O", 0.0187, 0.0809, 0.9172], ["O", 0.9532, 0.5545, 0.199], ["O", 0.8455, 0.1695, 0.0472], ["Hf", 0.6179, 0.9726, 0.2153], ["Hf", 0.5945, 0.2886, 0.9103], ["Hf", 0.6147, 0.0836, 0.5173], ["O", 0.8096, 0.9938, 0.1788], ["Hf", 0.7606, 0.7598, 0.9561], ["O", 0.7284, 0.0567, 0.3657], ["O", 0.5108, 0.0263, 0.368], ["O", 0.0454, 0.0103, 0.1355], ["O", 0.0841, 0.7168, 0.1624], ["Hf", 0.8146, 0.1765, 0.2249], ["O", 0.9845, 0.8968, 0.6773], ["Hf", 0.0564, 0.2484, 0.3873], ["Hf", 0.1849, 0.0351, 0.9396], ["Hf", 0.9354, 0.7447, 0.5524], ["O", 0.6317, 0.5475, 0.7234], ["O", 0.732, 0.5942, 0.2762], ["O", 0.3868, 0.2294, 0.2351], ["O", 0.6357, 0.1512, 0.1814], ["Hf", 0.311, 0.3315, 0.7774], ["B", 0.0373, 0.6372, 0.2324], ["O", 0.6597, 0.7409, 0.8119], ["Hf", 0.3499, 0.0444, 0.2633], ["Hf", 0.1892, 0.7964, 0.4182], ["O", 0.6521, 0.1318, 0.9053], ["B", 0.6734, 0.7017, 0.2929], ["O", 0.7042, 0.6291, 0.0471], ["O", 0.2361, 0.2827, 0.4406], ["O", 0.2511, 0.6437, 0.9575], ["Hf", 0.8993, 0.99, 0.0197], ["O", 0.0077, 0.8396, 0.3984], ["O", 0.9289, 0.3707, 0.7611], ["O", 0.0857, 0.2779, 0.01], ["Hf", 0.1458, 0.8443, 0.7264], ["B", 0.1144, 0.5207, 0.3967], ["O", 0.9153, 0.8184, 0.032], ["O", 0.0448, 0.187, 0.5475], ["B", 0.3872, 0.9854, 0.7582], ["O", 0.0696, 0.6868, 0.7955], ["O", 0.65, 0.9917, 0.679], ["O", 0.2617, 0.9031, 0.3102], ["O", 0.6386, 0.392, 0.0585], ["Hf", 0.3084, 0.3799, 0.3103], ["B", 0.3121, 0.9999, 0.5556], ["Hf", 0.2876, 0.26, 0.0458], ["B", 0.2241, 0.529, 0.9651], ["B", 0.8076, 0.387, 0.7567], ["Hf", 0.5708, 0.4143, 0.6197], ["O", 0.6533, 0.895, 0.0232], ["O", 0.5582, 0.701, 0.3206], ["O", 0.816, 0.8804, 0.5225], ["O", 0.7906, 0.1239, 0.5631], ["B", 0.9506, 0.6584, 0.7942], ["O", 0.8856, 0.6605, 0.6968], ["O", 0.0899, 0.6299, 0.3462], ["Hf", 0.4569, 0.5857, 0.4047], ["O", 0.4594, 0.9676, 0.1559], ["O", 0.2245, 0.4672, 0.7271], ["O", 0.5717, 0.2456, 0.5443], ["O", 0.1055, 0.5183, 0.0031], ["O", 0.3001, 0.2333, 0.6328], ["B", 0.5932, 0.6488, 0.7693], ["O", 0.1024, 0.4217, 0.3267], ["O", 0.4711, 0.6591, 0.7705], ["O", 0.8753, 0.6085, 0.4638], ["O", 0.3329, 0.6999, 0.4781], ["Hf", 0.8998, 0.2517, 0.6119], ["O", 0.4522, 0.0639, 0.8266], ["O", 0.2719, 0.0851, 0.083], ["Hf", 0.9363, 0.2548, 0.9189], ["O", 0.1539, 0.1281, 0.2802], ["O", 0.8858, 0.1512, 0.7627], ["O", 0.7275, 0.8118, 0.2829], ["O", 0.2237, 0.9181, 0.5568], ["O", 0.7344, 0.3559, 0.2599], ["O", 0.4624, 0.2738, 0.0301]]}, "structure_after_r2scan": {"lattice_angstrom": [[11.398, 0.148, -0.185], [0.148, 11.212, -0.126], [-0.185, -0.126, 11.509]], "sites_fractional": [["O", 0.3115, 0.5522, 0.3205], ["O", 0.3054, 0.0872, 0.4758], ["O", 0.1159, 0.7231, 0.5789], ["O", 0.7606, 0.3769, 0.6454], ["Hf", 0.0725, 0.7061, 0.9837], ["Hf", 0.7794, 0.474, 0.4112], ["B", 0.2856, 0.2018, 0.5218], ["Hf", 0.7716, 0.4965, 0.1233], ["O", 0.8974, 0.3349, 0.4495], ["O", 0.4166, 0.4947, 0.5604], ["O", 0.2923, 0.7365, 0.7276], ["Hf", 0.8319, 0.9948, 0.6919], ["O", 0.9657, 0.0816, 0.3194], ["O", 0.1278, 0.8642, 0.9173], ["O", 0.4875, 0.4219, 0.3073], ["Hf", 0.6012, 0.9707, 0.8496], ["B", 0.4028, 0.7541, 0.7732], ["O", 0.9626, 0.2812, 0.23], ["O", 0.8922, 0.4037, 0.0342], ["B", 0.0619, 0.0659, 0.2374], ["O", 0.1487, 0.5058, 0.5047], ["Hf", 0.8569, 0.9282, 0.3522], ["O", 0.4422, 0.8647, 0.8013], ["Hf", 0.5532, 0.3084, 0.1857], ["O", 0.9047, 0.6439, 0.8955], ["O", 0.7498, 0.3563, 0.8535], ["Hf", 0.047, 0.4049, 0.1333], ["O", 0.2464, 0.1967, 0.8812], ["O", 0.2549, 0.978, 0.7879], ["O", 0.3957, 0.9936, 0.6371], ["O", 0.6264, 0.5056, 0.4809], ["O", 0.2284, 0.3819, 0.1594], ["O", 0.8029, 0.9362, 0.8567], ["Hf", 0.2606, 0.5872, 0.6146], ["O", 0.4932, 0.3445, 0.7734], ["O", 0.2866, 0.4226, 0.9438], ["O", 0.0115, 0.0791, 0.9207], ["O", 0.9511, 0.5606, 0.1978], ["O", 0.8431, 0.1717, 0.0483], ["Hf", 0.6193, 0.9728, 0.2046], ["Hf", 0.5968, 0.2912, 0.9106], ["Hf", 0.6249, 0.0836, 0.5088], ["O", 0.813, 0.9929, 0.1785], ["Hf", 0.7623, 0.7585, 0.9527], ["O", 0.7341, 0.068, 0.3611], ["O", 0.5166, 0.0282, 0.3632], ["O", 0.0458, 0.0089, 0.1355], ["O", 0.0859, 0.7166, 0.1629], ["Hf", 0.8167, 0.1803, 0.2245], ["O", 0.9815, 0.8966, 0.6748], ["Hf", 0.0597, 0.2495, 0.3891], ["Hf", 0.1803, 0.0356, 0.9427], ["Hf", 0.9353, 0.7447, 0.5471], ["O", 0.6377, 0.547, 0.7294], ["O", 0.7254, 0.5953, 0.2775], ["O", 0.3906, 0.228, 0.2301], ["O", 0.6362, 0.1521, 0.1751], ["Hf", 0.3151, 0.3234, 0.7812], ["B", 0.037, 0.6414, 0.2322], ["O", 0.6546, 0.7485, 0.8096], ["Hf", 0.3523, 0.0391, 0.2638], ["Hf", 0.189, 0.799, 0.4204], ["O", 0.6538, 0.1313, 0.8995], ["B", 0.6685, 0.7063, 0.2975], ["O", 0.7065, 0.6317, 0.0436], ["O", 0.2437, 0.2822, 0.4396], ["O", 0.2478, 0.6418, 0.9603], ["Hf", 0.8966, 0.9908, 0.0206], ["O", 0.0071, 0.8424, 0.3992], ["O", 0.9302, 0.3718, 0.7656], ["O", 0.0846, 0.2748, 0.0144], ["Hf", 0.1427, 0.8428, 0.7288], ["B", 0.1138, 0.5216, 0.3954], ["O", 0.9146, 0.8157, 0.0334], ["O", 0.0541, 0.1918, 0.5483], ["B", 0.3805, 0.9841, 0.7628], ["O", 0.0676, 0.6853, 0.7941], ["O", 0.6495, 0.9947, 0.673], ["O", 0.2672, 0.899, 0.3156], ["O", 0.6389, 0.3947, 0.0589], ["Hf", 0.3116, 0.379, 0.3112], ["B", 0.3054, 0.9972, 0.5601], ["Hf", 0.2888, 0.2596, 0.0471], ["B", 0.2205, 0.5266, 0.9669], ["B", 0.8087, 0.3847, 0.758], ["Hf", 0.572, 0.414, 0.6218], ["O", 0.6567, 0.9012, 0.0193], ["O", 0.5573, 0.7078, 0.3335], ["O", 0.8119, 0.881, 0.5145], ["O", 0.7985, 0.1218, 0.562], ["B", 0.9492, 0.6599, 0.7872], ["O", 0.8837, 0.6664, 0.6892], ["O", 0.0896, 0.6325, 0.3466], ["Hf", 0.4572, 0.5894, 0.4088], ["O", 0.4575, 0.9575, 0.1555], ["O", 0.2344, 0.4636, 0.7245], ["O", 0.5746, 0.2461, 0.5399], ["O", 0.1031, 0.5177, 0.0044], ["O", 0.3038, 0.2313, 0.6327], ["B", 0.5929, 0.6496, 0.7719], ["O", 0.1031, 0.4213, 0.3244], ["O", 0.4709, 0.6539, 0.7756], ["O", 0.8771, 0.6049, 0.4589], ["O", 0.3331, 0.702, 0.4858], ["Hf", 0.9063, 0.2514, 0.6122], ["O", 0.4486, 0.0658, 0.8283], ["O", 0.2713, 0.0835, 0.0844], ["Hf", 0.9324, 0.2545, 0.9211], ["O", 0.157, 0.1262, 0.2814], ["O", 0.8883, 0.1518, 0.7605], ["O", 0.7222, 0.8153, 0.2799], ["O", 0.2131, 0.9215, 0.5588], ["O", 0.7337, 0.3566, 0.26], ["O", 0.4624, 0.2758, 0.025]]}, "run_times": ["r²SCAN and HSE06 on the channel in our DFT code, 2 runs (3 to 12 atoms): 24 to 45 s each on 16 vCPUs (AMD EPYC, Intel Xeon).", "melt, quench and vibrations of the glass with PET-MAD, 6 runs (114 atoms): 2,538 to 2,713 s each on 4 vCPUs (AMD EPYC).", "r²SCAN relaxation of the glass in our DFT code, 6 runs (114 atoms): 170 to 969 s each on 16 vCPUs (AMD EPYC, Intel Xeon).", "levels of the glass in our DFT code, once with HSE06 and twice with dielectric-dependent PBE0, 6 runs (114 atoms): 505 to 909 s each on 16 vCPUs (AMD EPYC, Intel Xeon).", "melt and quench of the film with PET-MAD, 16 runs (143 atoms): 2,099 to 2,759 s each on 4 vCPUs (AMD EPYC).", "relaxation of the sheet on the film with PET-MAD and D3, 16 runs (179 atoms): 391 to 828 s each on 4 vCPUs (AMD EPYC, Intel Xeon).", "r²SCAN+rVV10 relaxation of the stack in our DFT code, 16 runs (179 atoms): 109 to 521 s each on 16 vCPUs (AMD EPYC, Intel Xeon)."]}